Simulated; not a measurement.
{"property": "how strain changes a hop's barrier", "host": "zinc-blende BN", "formula": "BN", "defect": "an interstitial Zn", "symbol": "Zn_i", "method": "Plane-wave PAW DFT, in a supercell of 256 sites with one k-point away from Γ, Gaussian smearing of 0.01 eV and no symmetry, at 0 K and without vibrations, dispersion or spin–orbit coupling. The starts are the lowest form and the highest saddle of the lowest path for long-range travel that a search with elastic bands had found in r²SCAN, without strain and with an older build. r²SCAN relaxed the atoms to 0.005 eV/Å without strain, and to 0.01 at each strain of the series. The saddle, to twice those forces, came from a minimum-mode search that tested its curvature and order once but not its ends, and was mostly followed by relaxations across that mode and our own Newton steps along it. HSE06 and PBEsol each moved the atoms again, without strain. Each method has its own lattice and elastic constants, and its cutoff's middle is 570 eV in r²SCAN, 510 eV in HSE06 and 510 eV in PBEsol. Each relaxed cell was searched for lower electronic states. A strained one starts from the unstrained structure and magnetic order, so another form may come lower under strain. Dipoles come from the stress less the perfect supercell's, averaged over the defect's own symmetry. Charged formation energies have Kumagai and Oba's correction, with r²SCAN's static permittivity and its slope in the strain. Their dipoles take the band edge's own slope, in place of the program's estimated offset. A barrier is a plain difference of energies.", "known_error": "This kind missed its check against measurements. The main methods missed five measured migration volumes, all small, by 93% of their mean size on average. Only one was in a host with a gap, germanium, where r²SCAN has the right sign but over twice the size. No saddle's anisotropy was checked. A migration volume can depend on the supercell's size, mostly in oxides and Ge. In r²SCAN a larger supercell changed 13 of 77 migration volumes by over 10% and 0.5 Å³, with a median of 19% among those. Ten of them were among the 32 in oxides, and two among the five in Ge.", "definitions": "Strain and stress are positive in tension. The conventional cell's a lies along x and its b in the plane of x and y, and tensors are listed as xx, yy, zz, yz, xz and xy. The elastic dipole is minus the formation energy's slope in the strain, with the atoms' chemical potentials fixed. The relaxation volume is that energy's slope in the pressure, where 1 Å³ is 6.24 meV/GPa. It's the crystal's change of volume at a fixed number of sites. An atom's listed neighbours are only its nearest, and may leave out bonds that are over about a tenth longer. A charged defect's values depend on where its electrons go, and have the Fermi level tied to the valence band's top unless they name the conduction band. Where a strain splits either edge, dipoles and slopes take its mean. The barrier is the saddle's energy over the lowest form's, which needn't lie beside it, and leaves out the defect's formation. The migration dipole is the saddle's less the mean over the lowest form's orientations, and a positive migration volume means that pressure raises the barrier. Under biaxial strain the crystal is a film on the named plane with a free face, and under uniaxial stress a bar along the named direction with free sides, both by linear elasticity. Slopes are for the printed orientation under each equivalent plane or direction. The series takes at each sign the one that lowers the energy most, as if the defect could turn, and does so for the form and the saddle separately, so it gives the easiest copy of this hop, which needn't be enough for long-range travel. The barrier's slopes hold only while a strain splits the lowest form's orientations by less than kT.", "notes": ["In its lowest form the added Zn has taken a site of B, and the atom between the sites is the B that it ousted.", "Another saddle on the path lay within 0.15 eV of this one, and could become the highest under strain.", "This charge needn't be the stable one at a given Fermi level."], "host_crystal": {"space_group": "F-43m", "a_b_c_Å": {"r²SCAN": [3.61, 3.61, 3.61], "HSE06": [3.596, 3.596, 3.596], "PBEsol": [3.606, 3.606, 3.606]}, "volume_per_atom_Å3": {"r²SCAN": 5.88, "HSE06": 5.81, "PBEsol": 5.86}, "bulk_modulus_GPa": {"r²SCAN": 390, "HSE06": 404, "PBEsol": 386}, "elastic_constants_in_r²SCAN_GPa": {"C11": 823, "C12": 174, "C44": 467}, "band_gap_eV": {"r²SCAN": 5.0, "HSE06": 5.8, "PBEsol": 4.29}, "gap_under_pressure_meV_per_GPa": {"r²SCAN": 3.3, "HSE06": 3.3, "PBEsol": 2.7}}, "lowest_form": {"charge": 2, "net_spin_μB": 0, "structure_in_r²SCAN": {"point_group_within_0.04_Å": "mm2", "in_words": "One Zn has 2 N at 1.74 Å, 2 N at 1.92 Å and 1 B at 2.02 Å, and lies 0.25 Å from a site of B, which in the perfect crystal has 4 neighbours at a mean 1.56 Å. One B lies between the sites, with 4 N at 1.53 to 1.54 Å and 1 Zn at 2.02 Å. The host's other largest moves are N by 0.31 Å and N by 0.31 Å.", "nearest_atoms_Å": ["B -1.01 0.00 0.00", "Zn 1.01 0.00 0.00", "N -0.34 0.97 0.97", "N -0.34 -0.97 -0.97", "N -1.94 -0.87 0.87", "N -1.94 0.87 -0.87", "N 1.83 -1.09 1.09", "N 1.83 1.09 -1.09"]}, "Bader_charges_and_volumes_in_r²SCAN": "Zn +1.15 e and 7.4 Å³; B +2.30 e and 1.3 Å³; the perfect host's B +2.26 e and 1.5 Å³; the perfect host's N -2.26 e and 10.3 Å³", "elastic_dipole_eV": {"r²SCAN": [42.2, 37.4, 37.4, -6.5, 0.0, 0.0], "HSE06": [42.8, 37.7, 37.7, -7.0, 0.0, 0.0], "PBEsol": [40.7, 36.3, 36.3, -6.2, 0.0, 0.0]}, "relaxation_volume_Å3": {"r²SCAN": 16.0, "HSE06": 15.6, "PBEsol": 15.7}, "relaxation_volume_with_the_Fermi_level_at_the_conduction_band_Å3": {"r²SCAN": 17.1, "HSE06": 16.7, "PBEsol": 16.6}}, "saddle": {"charge": 2, "net_spin_μB": 0, "structure_in_r²SCAN": {"point_group_within_0.04_Å": "m", "in_words": "One Zn lies between the sites, with 4 N at 1.70 to 1.82 Å and 6 B at 1.93 to 2.18 Å. The host's other largest moves are B by 0.43 Å and N by 0.36 Å.", "nearest_atoms_Å": ["Zn 0.00 0.00 0.00", "N 0.61 -1.12 -1.12", "N 0.81 1.08 1.08", "N -1.22 -0.90 1.00", "N -1.22 1.00 -0.90", "B 1.90 0.23 0.23", "B -0.23 -0.07 -2.01", "B -0.23 -2.01 -0.07", "B -0.26 2.03 0.02", "B -0.26 0.02 2.03", "B -2.18 0.04 0.04"]}, "Bader_charges_and_volumes_in_r²SCAN": "Zn +1.14 e and 6.3 Å³", "elastic_dipole_eV": {"r²SCAN": [40.9, 43.7, 43.7, 12.8, 4.5, 4.5], "HSE06": [41.2, 44.2, 44.2, 12.8, 5.0, 5.0], "PBEsol": [39.8, 42.5, 42.5, 12.3, 4.9, 4.9]}, "relaxation_volume_Å3": {"r²SCAN": 17.5, "HSE06": 17.1, "PBEsol": 17.3}, "relaxation_volume_with_the_Fermi_level_at_the_conduction_band_Å3": {"r²SCAN": 18.6, "HSE06": 18.2, "PBEsol": 18.1}}, "hop": {"largest_moves_between_its_ends": "Zn by (0.0, 1.2, -1.2) Å", "barrier_eV": {"r²SCAN": 1.47, "HSE06": 1.7, "PBEsol": 1.47}, "migration_dipole_eV": {"r²SCAN": [2.0, 4.7, 4.7, 12.8, 4.5, 4.5], "HSE06": [1.8, 4.8, 4.8, 12.8, 5.0, 5.0], "PBEsol": [2.0, 4.7, 4.7, 12.3, 4.9, 4.9]}, "migration_volume_Å3": {"r²SCAN": 1.5, "HSE06": 1.5, "PBEsol": 1.6}, "slopes_of_the_barrier": {"meV_per_%_of_biaxial_strain": {"(0 0 1), (0 1 0)": {"r²SCAN": -47, "HSE06": -45, "PBEsol": -45}, "(1 0 0)": {"r²SCAN": -85, "HSE06": -88, "PBEsol": -85}}, "meV_per_%_of_strain_under_uniaxial_stress": {"[1 1 0], [1 0 1]": {"r²SCAN": -68, "HSE06": -72, "PBEsol": -71}, "[1 -1 0], [1 0 -1]": {"r²SCAN": 22, "HSE06": 27, "PBEsol": 25}, "[0 1 1]": {"r²SCAN": -170, "HSE06": -171, "PBEsol": -165}, "[0 1 -1]": {"r²SCAN": 85, "HSE06": 82, "PBEsol": 79}}}, "classical_rates_with_an_assumed_prefactor_of_1e13_per_s": {"at_400_°C": {"log10_of_hops_per_s": {"r²SCAN": 2.0, "HSE06": 0.3, "PBEsol": 2.0}, "factor_at_1_GPa_of_pressure": {"r²SCAN": 0.85, "HSE06": 0.85, "PBEsol": 0.84}, "range_of_the_methods_in_decades": 1.7}}}, "agreement_of_the_methods": "Each of the defect's volumes and slopes has 3 methods. Of the 11 that aren't close to zero, they agree on every sign, and their range is a median 4% of the largest size.", "series_in_r²SCAN": {"hydrostatic_pressure": {"volume_change_%": [-1.5, 0.0, 1.5], "pressure_GPa": [6.04, 0.0, -5.69], "lowest_form": {"mean_distance_from_Zn_to_its_4_nearest_N_Å": [1.826, 1.834, 1.842]}, "saddle": {"mean_distance_from_Zn_to_its_4_nearest_N_Å": [1.757, 1.765, 1.773]}, "barrier_eV": [1.53, 1.472, 1.417]}, "biaxial_strain_on_(0 0 1)_unless_another_is_named": {"strain_%": [-2.0, -1.0, 0.0, 1.0, 2.0], "stress_GPa": [-19.91, -9.59, 0.0, 8.9, 17.17], "volume_change_per_unit_strain": 1.58, "lowest_form": {"plane": ["(1 0 0)", "(1 0 0)", null, "(0 0 1)", "(0 0 1)"], "mean_distance_from_Zn_to_its_4_nearest_N_Å": [1.817, 1.826, 1.834, 1.842, 1.851]}, "saddle": {"plane": ["(0 0 1)", "(0 0 1)", null, "(1 0 0)", "(1 0 0)"], "mean_distance_from_Zn_to_its_4_nearest_N_Å": [1.752, 1.758, 1.765, 1.776, 1.786]}, "barrier_eV": [1.676, 1.569, 1.472, 1.414, 1.365]}, "uniaxial_stress_along_[1 1 0]_unless_another_is_named": {"strain_%": [-1.0, 0.0, 1.0], "stress_GPa": [-9.6, 0.0, 8.99], "volume_change_per_unit_strain": 0.79, "lowest_form": {"direction": ["[0 1 1]", null, "[0 1 -1]"], "mean_distance_from_Zn_to_its_4_nearest_N_Å": [1.832, 1.834, 1.841]}, "saddle": {"direction": ["[0 1 -1]", null, "[0 1 1]"], "mean_distance_from_Zn_to_its_4_nearest_N_Å": [1.769, 1.765, 1.778]}, "barrier_eV": [1.468, 1.472, 1.332]}}, "run_times": ["r²SCAN relaxation and search for lower states of the perfect supercell, in the DFT code (256 atoms): 100 s on 8 vCPUs (AMD EPYC).", "r²SCAN relaxation and search for lower states, in the DFT code (257 atoms): 179 s on 8 vCPUs (Intel Xeon).", "r²SCAN relaxations and searches for lower states under strain of the perfect supercell, in the DFT code, 5 runs (256 atoms): 153 to 431 s each on 8 vCPUs (AMD EPYC).", "r²SCAN relaxations and searches for lower states under strain, in the DFT code (257 atoms): 1,062 s on 8 vCPUs (Intel Xeon).", "r²SCAN saddle search and search for lower states, in the DFT code (257 atoms): 946 s on 8 vCPUs (Intel Xeon).", "r²SCAN saddle searches and searches for lower states under strain, in the DFT code (257 atoms): 1,259 s on 8 vCPUs (AMD EPYC).", "HSE06 relaxation and search for lower states of the perfect supercell, in the DFT code (256 atoms): 29 s on one H200.", "HSE06 relaxation and search for lower states, in the DFT code (257 atoms): 38 s on one H100.", "HSE06 saddle search and search for lower states, in the DFT code (257 atoms): 41 s on one H100.", "PBEsol relaxation and search for lower states of the perfect supercell, in the DFT code (256 atoms): 63 s on 8 vCPUs (AMD EPYC).", "PBEsol relaxation and search for lower states, in the DFT code (257 atoms): 110 s on 8 vCPUs (AMD EPYC).", "PBEsol saddle search and search for lower states, in the DFT code (257 atoms): 160 s on 8 vCPUs (AMD EPYC)."]}